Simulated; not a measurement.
{"material": "amorphous SiO₂/largely crystalline HfO₂ with an oxide layer of 75% Rb and 25% Mg", "family": "dipole layers between amorphous silica and largely crystalline hafnia", "design": {"dopant": "Rb", "codopant": "Mg", "share": 25}, "added_cations_1e14_per_cm2": {"Mg": 1.81, "Rb": 5.44}, "method": "Learned potentials made this structure. NEP89 quenched the two films, and PET-MAD relaxed them, and then, with every mass set to 25 u, melted the middle of the stack at 5000 K, held it at 3200 K for 4.5 ps, cooled it to 1400 K in 9 ps and then to 100 K, and relaxed it. r²SCAN at 500 eV (PAW, Γ point, dipole correction) then relaxed it for up to 12 steps, towards 0.12 eV/Å. Atoms tagged 0 stayed where the potentials put them, and those tagged 2 moved as one body. The undoped stacks' and crystalline oxides' values were calculated beforehand in the DFT code, with the same PAW files. A threshold shift is the vacuum step of a blank, which is the same stack with a layer of HfO₂, less this stack's.", "check_against_measurements": "This method missed its check: for six elements, differences between mean shifts were 0.32 V off, where 0.25 was allowed and predicting no change gives 0.44. That supports a large change's direction, and not its size. The other quantities are unchecked. No measured shift was compared for Rb.", "limits": "There is no silicon channel, gate metal or fixed charge, and the layer was put at the interface by hand. The potentials have no explicit long-range electrostatics. PET-MAD's energies favour large dipoles more than r²SCAN's do, so it probably exaggerates differences between layers. The slab's free faces can set its gap. The melt's height is fixed by an assumed volume for each oxide, which the added thickness mostly repeats.", "note": "This is one small glass. Its step scatters from glass to glass by 0.6 to 1.2 V, depending on the layer, so only the mean of many is a prediction. A state's shares are as the DFT code divides it among the atoms, and another division would give other shares.", "zero_of_the_shifts": "The blank only adds HfO₂ to HfO₂, which should shift nothing, yet its vacuum step lies 0.26 ± 0.05 V from that of the stack with no layer, for an unknown cause. So the zero of these shifts is unsure by about that much, and those from the blank were mostly more negative than the measured ones.", "threshold_shift_of_all_cells_V": {"mean": -1.719, "standard_error": 0.12, "cells": 122, "mean_from_the_stack_with_no_layer": -1.463}, "r2SCAN": {"vacuum_step_hafnia_less_silica_eV": 0.916, "slab_gap_eV": 3.11, "highest_filled_state_shares": {"O": 0.93, "Si": 0.0, "Hf": 0.05, "Rb": 0.01, "Mg": 0.01}, "lowest_empty_state_shares": {"O": 0.69, "Si": 0.21, "Hf": 0.0, "Rb": 0.09, "Mg": 0.0}, "threshold_shift_V": -2.821, "largest_force_left_eV_per_angstrom": 0.096, "dopants": {"Mg": {"effective_coordination_number": 4.4, "oxygen_bond_angstrom": 2.043, "share_of_its_oxygens_on_Si": 0.5, "share_of_its_oxygens_on_Hf": 0.7}, "Rb": {"effective_coordination_number": 5.86, "oxygen_bond_angstrom": 2.908, "share_of_its_oxygens_on_Si": 0.77, "share_of_its_oxygens_on_Hf": 0.35}}, "Si_O_Si_bridges": 44, "oxygens_on_one_Si": 9, "O_O_bonds": 0}, "structure_from_the_learned_potentials": {"cell_angstrom": [10.5, 10.5, 29.0], "elements": "O O O O O Si O Si O O O O Si O Si O Si O Si O O O O Si O Si Si Si O Si O O O Si O Si Si O Si Si O O Si O O Si O Si O O O O O O O Si Si O O O O Si O O O O O O Si O O Si O Hf O O O O Hf Hf O O Hf O O Hf O O Hf O Hf O O O O O Hf O Hf O O O O O O O Hf O O O Hf Hf Hf O O Hf O Hf Hf O O O Hf Hf Hf O O O O O O Hf Hf Hf O O Hf O O O O O O Hf O O Rb Rb Rb O Mg Mg Rb Rb O O Rb", "tags": "0001011101010110011000000001011011100000001011011100110001011111101111011222212112112211212122221211222212212112211212122211112221121112111112121111111111111", "positions_angstrom": [[1.98, 3.914, 7.884], [7.871, 2.614, 8.001], [5.545, 5.747, 6.505], [5.49, 8.435, 10.442], [4.013, 0.08, 5.925], [5.124, 4.202, 12.544], [5.946, 6.212, 14.944], [4.339, 5.855, 14.915], [9.98, 6.447, 5.124], [0.252, 2.448, 11.9], [4.756, 4.007, 8.273], [8.334, 1.83, 10.219], [0.583, 4.335, 8.613], [7.471, 9.8, 9.597], [4.222, 9.133, 11.266], [0.914, 9.46, 8.863], [7.845, 2.907, 6.386], [5.004, 2.547, 12.626], [2.153, 10.324, 9.448], [8.814, 4.104, 5.865], [8.344, 1.584, 5.551], [6.611, 7.559, 8.182], [1.002, 4.284, 5.47], [5.262, 9.753, 6.541], [1.362, 9.98, 6.349], [8.335, 0.04, 6.073], [10.143, 5.045, 5.964], [0.369, 0.81, 11.801], [5.351, 8.254, 5.918], [0.546, 9.54, 14.557], [0.787, 0.052, 13.207], [2.798, 0.661, 8.177], [0.193, 5.056, 12.619], [8.047, 0.386, 10.727], [5.473, 2.16, 10.072], [9.176, 7.733, 5.762], [5.084, 4.227, 6.704], [10.095, 8.07, 7.059], [2.203, 3.553, 6.295], [0.196, 9.522, 7.414], [6.27, 3.27, 6.136], [4.989, 9.603, 8.128], [5.458, 1.43, 11.521], [9.394, 0.018, 7.328], [9.484, 10.464, 11.398], [5.626, 3.732, 9.657], [2.123, 1.965, 5.99], [7.156, 5.143, 14.551], [6.858, 0.628, 11.844], [7.132, 4.226, 9.557], [6.756, 10.362, 6.412], [8.835, 9.25, 5.144], [3.896, 8.354, 12.557], [4.377, 0.248, 11.536], [10.26, 2.956, 8.786], [2.582, 0.539, 6.578], [6.294, 7.138, 6.635], [3.071, 9.133, 10.067], [7.734, 7.048, 5.954], [7.226, 3.945, 15.657], [9.16, 4.17, 10.651], [0.085, 4.069, 11.409], [10.122, 10.382, 15.621], [4.091, 5.072, 13.443], [1.544, 0.658, 10.681], [10.331, 5.324, 7.566], [4.938, 4.564, 10.934], [1.049, 4.767, 10.138], [8.583, 3.186, 9.391], [6.616, 4.514, 13.085], [3.7, 4.014, 5.887], [6.189, 8.912, 9.066], [6.939, 2.168, 17.764], [1.831, 7.401, 22.349], [5.328, 0.718, 23.876], [0.08, 1.032, 22.05], [5.327, 3.525, 23.814], [1.744, 1.984, 16.38], [8.831, 2.151, 22.344], [3.728, 8.971, 19.619], [8.224, 10.092, 19.193], [1.828, 0.719, 23.872], [3.605, 3.196, 19.677], [3.932, 5.1, 19.484], [5.332, 8.778, 23.822], [5.332, 7.402, 22.353], [3.463, 7.161, 15.252], [3.99, 7.683, 18.013], [3.581, 10.067, 23.448], [0.29, 8.075, 17.951], [0.082, 10.069, 23.446], [9.349, 4.529, 19.268], [3.58, 1.033, 22.056], [8.831, 5.966, 23.874], [5.326, 5.965, 23.876], [7.084, 8.81, 21.871], [1.023, 0.396, 17.098], [0.08, 6.285, 22.054], [6.968, 1.235, 19.459], [9.427, 5.501, 16.874], [1.829, 5.965, 23.869], [3.58, 6.286, 22.054], [1.827, 3.526, 23.809], [7.08, 6.286, 22.061], [1.878, 2.248, 20.234], [3.574, 3.555, 21.859], [0.078, 4.814, 23.438], [1.835, 8.139, 20.175], [0.08, 8.806, 21.868], [0.323, 0.425, 19.01], [10.481, 2.701, 19.481], [3.576, 4.815, 23.44], [5.329, 2.151, 22.347], [8.671, 2.071, 20.232], [1.142, 4.491, 15.217], [7.082, 10.068, 23.452], [5.299, 2.208, 20.221], [1.829, 2.15, 22.34], [7.132, 8.558, 19.709], [1.834, 8.776, 23.818], [8.829, 3.527, 23.813], [0.075, 3.556, 21.855], [2.222, 3.968, 16.7], [2.383, 7.914, 16.836], [0.021, 9.049, 19.716], [9.005, 7.677, 20.157], [7.078, 3.56, 21.861], [7.08, 1.036, 22.062], [8.832, 8.778, 23.826], [5.261, 7.508, 20.243], [5.534, 10.026, 19.53], [7.078, 4.816, 23.445], [8.284, 3.913, 17.604], [5.294, 6.209, 18.625], [1.268, 4.14, 18.554], [8.835, 0.719, 23.873], [0.084, 5.91, 18.351], [9.742, 2.485, 17.614], [2.595, 9.756, 18.033], [4.139, 4.719, 16.074], [1.898, 9.537, 15.544], [3.589, 8.809, 21.866], [1.776, 6.097, 17.214], [8.832, 7.405, 22.354], [3.828, 2.825, 17.764], [6.859, 7.452, 18.156], [9.79, 2.536, 14.674], [4.31, 10.239, 14.549], [7.868, 6.464, 11.453], [0.183, 8.012, 14.249], [5.51, 3.406, 16.962], [10.431, 5.816, 14.447], [1.55, 7.278, 11.96], [8.332, 8.147, 16.048], [6.465, 4.706, 18.14], [8.491, 5.916, 14.248], [3.296, 6.427, 8.939]]}, "structure_after_r2SCAN": {"cell_angstrom": [10.5, 10.5, 29.0], "elements": "O O O O O Si O Si O O O O Si O Si O Si O Si O O O O Si O Si Si Si O Si O O O Si O Si Si O Si Si O O Si O O Si O Si O O O O O O O Si Si O O O O Si O O O O O O Si O O Si O Hf O O O O Hf Hf O O Hf O O Hf O O Hf O Hf O O O O O Hf O Hf O O O O O O O Hf O O O Hf Hf Hf O O Hf O Hf Hf O O O Hf Hf Hf O O O O O O Hf Hf Hf O O Hf O O O O O O Hf O O Rb Rb Rb O Mg Mg Rb Rb O O Rb", "tags": "0001011101010110011000000001011011100000001011011100110001011111101111011222212112112211212122221211222212212112211212122211112221121112111112121111111111111", "positions_angstrom": [[1.98, 3.914, 7.884], [7.871, 2.614, 8.001], [5.545, 5.747, 6.505], [5.503, 8.494, 10.43], [4.013, 0.08, 5.925], [5.14, 4.244, 12.509], [5.856, 6.451, 14.742], [4.28, 6.01, 14.831], [9.98, 6.447, 5.124], [0.183, 2.513, 11.792], [4.756, 4.007, 8.273], [8.244, 1.93, 10.267], [0.583, 4.335, 8.613], [7.469, 9.856, 9.506], [4.247, 9.188, 11.285], [0.914, 9.46, 8.863], [7.845, 2.907, 6.386], [5.137, 2.594, 12.637], [2.151, 10.332, 9.445], [8.814, 4.104, 5.865], [8.344, 1.584, 5.551], [6.611, 7.559, 8.182], [1.002, 4.284, 5.47], [5.262, 9.753, 6.541], [1.362, 9.98, 6.349], [8.335, 0.04, 6.073], [10.143, 5.045, 5.964], [0.351, 0.886, 11.659], [5.351, 8.254, 5.918], [0.527, 9.637, 14.355], [0.779, 0.115, 13.02], [2.798, 0.661, 8.177], [-0.021, 5.081, 12.6], [8.029, 0.43, 10.655], [5.465, 2.154, 10.071], [9.176, 7.733, 5.762], [5.084, 4.227, 6.704], [10.095, 8.07, 7.059], [2.203, 3.553, 6.295], [0.196, 9.522, 7.414], [6.27, 3.27, 6.136], [4.989, 9.603, 8.128], [5.477, 1.442, 11.535], [9.394, 0.018, 7.328], [9.496, 10.514, 11.221], [5.597, 3.726, 9.661], [2.123, 1.965, 5.99], [7.079, 5.376, 14.395], [6.856, 0.581, 11.802], [7.084, 4.254, 9.508], [6.756, 10.362, 6.412], [8.835, 9.25, 5.144], [4.051, 8.367, 12.571], [4.36, 0.3, 11.566], [10.26, 2.956, 8.786], [2.582, 0.539, 6.578], [6.294, 7.138, 6.635], [3.062, 9.173, 10.12], [7.734, 7.048, 5.954], [7.101, 4.134, 15.446], [9.137, 4.286, 10.53], [0.014, 4.132, 11.363], [10.068, 10.505, 15.358], [4.081, 5.013, 13.473], [1.545, 0.79, 10.566], [10.331, 5.324, 7.566], [4.847, 4.549, 10.903], [1.047, 4.79, 10.134], [8.552, 3.233, 9.377], [6.614, 4.747, 12.907], [3.7, 4.014, 5.887], [6.194, 8.927, 9.052], [6.87, 2.101, 17.404], [1.73, 7.34, 21.948], [5.227, 0.657, 23.476], [-0.021, 0.971, 21.649], [5.226, 3.464, 23.414], [1.555, 2.199, 16.204], [8.73, 2.09, 21.943], [3.638, 8.953, 19.284], [8.187, 9.969, 18.871], [1.727, 0.658, 23.471], [3.545, 3.154, 19.332], [3.727, 5.072, 19.066], [5.231, 8.718, 23.422], [5.231, 7.341, 21.952], [3.262, 7.23, 14.99], [3.853, 7.758, 17.637], [3.48, 10.006, 23.047], [0.149, 8.229, 17.562], [-0.019, 10.008, 23.045], [9.196, 4.582, 19.024], [3.479, 0.972, 21.656], [8.73, 5.905, 23.473], [5.225, 5.904, 23.475], [6.984, 8.749, 21.47], [0.961, 0.533, 16.839], [-0.021, 6.224, 21.654], [6.897, 1.146, 19.096], [9.398, 5.532, 16.62], [1.728, 5.904, 23.469], [3.479, 6.224, 21.653], [1.726, 3.465, 23.408], [6.979, 6.225, 21.66], [1.81, 2.222, 19.832], [3.473, 3.494, 21.458], [-0.023, 4.754, 23.038], [1.692, 8.075, 19.753], [-0.021, 8.745, 21.467], [0.188, 0.501, 18.693], [10.385, 2.724, 19.177], [3.475, 4.754, 23.04], [5.228, 2.09, 21.946], [8.564, 2.03, 19.847], [1.317, 4.713, 14.946], [6.981, 10.007, 23.052], [5.218, 2.132, 19.82], [1.728, 2.089, 21.94], [7.017, 8.421, 19.304], [1.733, 8.716, 23.417], [8.728, 3.466, 23.412], [-0.026, 3.495, 21.455], [2.166, 4.154, 16.563], [2.164, 8.022, 16.618], [-0.157, 9.116, 19.352], [8.951, 7.543, 19.696], [6.977, 3.498, 21.46], [6.98, 0.975, 21.662], [8.731, 8.717, 23.425], [5.142, 7.427, 19.824], [5.495, 9.946, 19.123], [6.978, 4.755, 23.044], [8.186, 3.979, 17.384], [5.085, 6.131, 18.134], [1.084, 4.236, 18.326], [8.734, 0.658, 23.473], [-0.082, 6.016, 18.205], [9.607, 2.558, 17.317], [2.501, 9.858, 17.793], [4.197, 5.084, 16.179], [1.882, 9.692, 15.304], [3.488, 8.748, 21.466], [1.614, 6.203, 17.061], [8.731, 7.344, 21.953], [3.741, 2.847, 17.374], [6.692, 7.388, 17.711], [9.799, 2.707, 14.501], [4.609, 9.855, 14.784], [8.141, 6.69, 11.428], [0.172, 8.092, 14.13], [5.478, 3.378, 16.713], [10.308, 5.929, 14.511], [2.004, 6.793, 12.452], [8.219, 8.445, 15.802], [6.349, 4.618, 18.006], [8.404, 6.176, 14.144], [3.342, 6.424, 9.162]]}, "run_times": ["melt and quench of 2 cells with the learned potential PET-MAD, 64 runs (157 atoms): 2,213 to 6,063 s each on 4 vCPUs (AMD EPYC, Intel Xeon).", "r²SCAN relaxation, 122 runs (157 atoms): 121 to 1,077 s each on 16 vCPUs (AMD EPYC, Intel Xeon).", "HSE06 single point, 4 runs (157 atoms): 434 to 821 s each on 16 vCPUs (AMD EPYC, Intel Xeon)."]}